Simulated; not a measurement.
{"formula": "Co2RuIr2", "space_group": "P-3m1", "property": "magnetic moments under pressure", "method": {"name": "r²SCAN, from cells of slightly less and more volume with the shape and atoms relaxed, at 0 K", "program": "dft", "known_error": "In our tests of r²SCAN on three strongly magnetic metals, the net moment's fall with pressure was within 12% of the measured one in two of them, but three times too small in YFe₂, and in 29 crystals whose d ln m/d ln V was 1 or more, another meta-GGA found no magnetic order in half, and typically differed by a factor of two in the rest."}, "notes": ["The values leave out spin–orbit coupling.", "The remaining notes are on the crystal's structure and ground state.", "r²SCAN puts the magnetic metals Cr, Fe and Co too low in energy beside many of their compounds, so one that has been made can seem unstable, most of all where that element is among its competing phases.", "r²SCAN can give a metal moments that are too large, or that the real one lacks, and can choose the wrong order."], "caution": "The crystal's structure or ground state is in some doubt; see the notes after the results.", "values": {"log_moment_slope_with_log_volume": 0.7, "hydrostatic_bulk_modulus_GPa": 291}, "structure": {"cell": {"a": 2.661, "c": 10.542}, "sites": [["Co", "2d", "1/3", "2/3", 0.4113], ["Ru", "1a", 0, 0, 0], ["Ir", "2d", "1/3", "2/3", 0.7913]], "relaxed_in": "r²SCAN", "starting_structure": "a calculated one from the Alexandria database"}, "ground_state": {"method": "r²SCAN", "program": "dft", "energy_above_hull_meV_per_atom": 62, "magnetic_order": "antiferromagnetic", "kind_of_order_is_decided_in_this_method": false}, "notes_on_the_results": {"notes": ["With 2% less and more volume (steps of 0.02 in ln V), and the shape and atoms relaxed, in the same magnetic order, the pressure changes by +6.10 and −5.52 GPa, which is a bulk modulus of 291 GPa. Each 1% of volume changes a by 0.31% and c by 0.38%.", "The integral of the spin density's size, which is 0.94 μB per atom, changes by −1.43% when squeezed and by +1.36% when stretched, so d ln m/d ln V is 0.70.", "The remaining notes are on the crystal's structure and ground state.", "The magnetic order is undecided, since the lowest states are too close to rank with confidence."]}, "run_times": {"this_property": ["r²SCAN relaxation in a fixed cell, 5 runs (10 atoms, 900 k-points, spin-polarised): from 32 s (3 steps) to 60 s (4 steps) on 16 vCPUs, summing to 3.4 min."]}}